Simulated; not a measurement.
{"formula": "SrZn2As2", "space_group": "P-3m1", "property": "quasiparticle band gap", "method": {"name": "G₀W₀ from r²SCAN, without phonons or spin–orbit coupling, but for the values that name the coupling", "program": "dft", "known_error": "In our tests on 44 semiconductors without heavy atoms, none an oxide, G₀W₀ from r²SCAN missed the measured band gap by 0.15 eV on average, and was more often too wide."}, "notes": ["For the gap with spin–orbit coupling, each band edge is moved as the coupling moves it in r²SCAN.", "The DFT code gives the quasiparticle levels, and our own scripts extrapolate them in plane waves and k-points and interpolate them onto a denser mesh of k-points."], "caution": "The crystal's structure or ground state is in some doubt; see the notes after the results.", "structure": {"cell": {"a": 4.214, "c": 7.271}, "sites": [["Sr", "1a", 0, 0, 0], ["Zn", "2d", "1/3", "2/3", 0.3713], ["As", "2d", "1/3", "2/3", 0.7278]], "relaxed_in": "r²SCAN", "starting_structure": "a calculated one from the Materials Project"}, "values": {"band_gap_eV": 1.25, "gap_type": "direct, or nearly so", "valence_top_at": "Γ", "conduction_bottom_at": "Γ", "least_direct_gap_eV": 1.25, "numerical_error_eV": 0.06, "quasiparticle_weight_at_valence_top": 0.77, "quasiparticle_weight_at_conduction_bottom": 0.79, "gap_between_the_same_states_in_r²SCAN_eV": 0.72, "gap_between_the_same_states_with_bare_exchange_eV": 6.0, "band_gap_with_spin_orbit_eV": 1.16, "least_direct_gap_with_spin_orbit_eV": 1.16}, "ground_state": {"method": "r²SCAN", "program": "dft", "energy_above_hull_meV_per_atom": 0, "band_gap_eV": 0.72, "magnetic_order": "none"}, "notes_on_the_results": {"notes": ["Other k-points, in another valley or along a flat band, lie so near an edge in energy that whether the gap is direct is too close to tell. Taken at face value, the conduction band is 0.06 eV higher at A than at Γ.", "On 144 k-points, with the screening and the empty bands cut off at 100 eV, G₀W₀'s gap is an unconverged 1.23 eV. Extrapolating the mesh, from 72 and 144 points, changes that by +0.03 eV. Extrapolating the basis, by runs with harder PAW files and cutoffs of up to 260 eV on a coarser mesh, and by a remainder that is fitted to higher cutoffs in small cells, changes it by 0.00 eV. The numerical error is about ±0.06 eV, mostly from the basis.", "The remaining notes are on the crystal's structure and ground state.", "Learned potentials relaxed some other structures of this formula and put them higher, and DFT didn't calculate them, so one may still be lower."]}, "run_times": {"this_property": ["G₀W₀@r²SCAN quasiparticle energies with their ground state, 5 runs (5 atoms): from 6 s (2×2×2 k-mesh, 286 bands, 100 eV screening cutoff) to 24 s (2×2×2 k-mesh, 1,105 bands, 260 eV screening cutoff) on 4 vCPUs (AMD EPYC), summing to 60 s.", "G₀W₀@r²SCAN quasiparticle energies with their ground state (5 atoms, 144 k-points, 286 bands, 100 eV screening cutoff): 14 s on 16 vCPUs (AMD EPYC).", "r²SCAN single point with band energies, 2 runs (5 atoms, 243 k-points): 3 s (bands at 25 k-points) and 7 s (bands at 1 k-point) on 4 vCPUs (Intel Xeon).", "r²SCAN+SOC single point with band energies (5 atoms, 196 k-points, with a search for the band edges over many further k-points): 7 s on 16 vCPUs (Intel Xeon).", "Together these used 10 vCPU-minutes."]}}